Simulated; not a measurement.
{"material": "amorphous SiO₂/largely crystalline HfO₂ with an oxide layer of 75% Ac and 25% Eu", "family": "dipole layers between amorphous silica and largely crystalline hafnia", "design": {"dopant": "Eu", "codopant": "Ac", "share": 75}, "added_cations_1e14_per_cm2": {"Ac": 5.44, "Eu": 1.81}, "method": "Learned potentials made this structure. NEP89 quenched the two films, and PET-MAD relaxed them, and then, with every mass set to 25 u, melted the middle of the stack at 5000 K, held it at 3200 K for 4.5 ps, cooled it to 1400 K in 9 ps and then to 100 K, and relaxed it. r²SCAN in VASP at 420 eV (PAW, Γ point, dipole correction) then relaxed it for up to 12 steps, towards 0.12 eV/Å. Atoms tagged 0 stayed where the potentials put them, and those tagged 2 moved as one body. A threshold shift is the vacuum step of a blank, which is the same stack with a layer of HfO₂, less this stack's. The learned potential is poor for open 4f shells, so it melted Y in place of Eu, and only the DFT relaxation tells the two apart. There Eu is trivalent, with its 4f electrons held in the core, so their levels are left out of the gap. Our DFT code has no PAW file of Eu, Gd or Yb with 4f in the core, so VASP calculated these cells. The undoped ones are our DFT code's.", "check_against_measurements": "This method missed its check: for six elements, differences between mean shifts were 0.32 V off, where 0.25 was allowed and predicting no change gives 0.44. That supports a large change's direction, and not its size. The other quantities are unchecked. No measured shift was compared for Ac. No measured shift was compared for Eu.", "limits": "There is no silicon channel, gate metal or fixed charge, and the layer was put at the interface by hand. The potentials have no explicit long-range electrostatics. PET-MAD's energies favour large dipoles more than r²SCAN's do, so it probably exaggerates differences between layers. The slab's free faces can set its gap. The melt's height is fixed by an assumed volume for each oxide, which the added thickness mostly repeats.", "note": "This is one small glass. Its step scatters from glass to glass by 0.6 to 1.2 V, depending on the layer, so only the mean of many is a prediction. A state's shares are of its weight inside VASP's PAW spheres, and another division would give other shares.", "zero_of_the_shifts": "The blank only adds HfO₂ to HfO₂, which should shift nothing, yet its vacuum step lies 0.26 ± 0.05 V from that of the stack with no layer, for an unknown cause. So the zero of these shifts is unsure by about that much, and those from the blank were mostly more negative than the measured ones.", "threshold_shift_of_all_cells_V": {"mean": -0.591, "standard_error": 0.068, "cells": 127, "mean_from_the_stack_with_no_layer": -0.326}, "r2SCAN": {"vacuum_step_hafnia_less_silica_eV": 0.216, "slab_gap_eV": 3.43, "highest_filled_state_shares": {"O": 0.95, "Si": 0.0, "Hf": 0.05, "Ac": 0.0, "Eu": 0.0}, "lowest_empty_state_shares": {"O": 0.34, "Si": 0.11, "Hf": 0.36, "Ac": 0.07, "Eu": 0.12}, "threshold_shift_V": -1.492, "largest_force_left_eV_per_angstrom": 0.289, "dopants": {"Ac": {"effective_coordination_number": 6.1, "oxygen_bond_angstrom": 2.557, "share_of_its_oxygens_on_Si": 0.46, "share_of_its_oxygens_on_Hf": 0.61}, "Eu": {"effective_coordination_number": 5.07, "oxygen_bond_angstrom": 2.287, "share_of_its_oxygens_on_Si": 0.67, "share_of_its_oxygens_on_Hf": 0.44}}, "Si_O_Si_bridges": 41, "oxygens_on_one_Si": 14, "O_O_bonds": 0}, "structure_from_the_learned_potentials": {"cell_angstrom": [10.5, 10.5, 30.0], "elements": "O O O O O O Si O Si Si Si O O O O O Si Si Si O O O O O O Si Si Si O O O Si O O O O Si O O O O Si O O O O Si Si O O Si Si O O Si O O O O O Si Si Si Si O O O Si O O O Si O O Hf O O Hf Hf Hf O O O Hf O O O O Hf O O O Hf O O Hf O O O O Hf O Hf O O Hf O O O O O O Hf Hf Hf O Hf Hf O O O Hf Hf O Hf O O O Hf O Hf O O O O O O O O Hf Hf O O Hf O O Ac Eu Ac O Ac Ac Ac O O O Ac O O O O Eu O O", "tags": "01000110010010111010110110011101111010000110111101110000110000011010101022221112112112212212212122211122122221112211111112221112121121212122221111111111111111111111", "positions_angstrom": [[2.609, 7.785, 8.312], [1.012, 3.774, 12.772], [5.663, 5.964, 8.529], [4.306, 8.141, 6.364], [8.296, 1.01, 6.201], [8.811, 8.056, 11.867], [9.457, 1.276, 12.328], [8.242, 5.737, 7.524], [5.286, 4.387, 8.463], [10.234, 4.118, 11.756], [10.488, 8.053, 6.478], [6.395, 3.799, 7.454], [5.612, 5.842, 11.873], [2.153, 3.563, 5.744], [5.62, 3.871, 9.939], [1.16, 9.615, 9.668], [5.931, 7.191, 15.161], [8.825, 5.439, 6.038], [1.195, 8.065, 9.191], [3.838, 4.085, 7.801], [4.389, 1.375, 9.975], [2.677, 3.559, 9.912], [0.274, 1.742, 6.034], [9.241, 2.879, 12.021], [2.681, 8.962, 13.585], [6.728, 1.001, 6.531], [0.624, 3.317, 6.278], [1.579, 2.197, 13.055], [8.007, 6.845, 9.794], [9.771, 0.541, 10.906], [6.477, 1.127, 8.159], [5.55, 0.39, 9.278], [5.04, 7.946, 14.008], [8.14, 0.792, 13.098], [6.775, 3.59, 12.352], [6.797, 8.0, 7.548], [1.188, 3.29, 9.275], [1.538, 8.068, 5.96], [9.853, 0.628, 8.228], [2.889, 5.972, 6.289], [6.051, 10.086, 6.107], [4.209, 9.372, 13.943], [1.198, 1.692, 9.453], [4.785, 4.361, 5.384], [3.006, 7.13, 15.55], [4.354, 3.218, 11.913], [3.434, 2.423, 10.792], [0.206, 0.431, 9.582], [9.567, 6.902, 5.74], [9.418, 5.531, 11.853], [1.934, 8.091, 14.747], [9.386, 6.932, 10.902], [9.976, 4.324, 5.708], [4.895, 9.647, 8.429], [7.15, 6.618, 8.341], [6.222, 2.207, 5.547], [7.362, 7.157, 14.314], [0.454, 7.153, 10.386], [7.487, 4.775, 5.275], [0.604, 3.731, 7.833], [3.409, 4.463, 6.267], [5.507, 8.925, 7.11], [6.265, 3.812, 5.833], [5.586, 4.297, 11.521], [2.4, 1.645, 11.773], [0.049, 7.833, 8.13], [0.19, 4.098, 10.231], [2.859, 7.511, 6.729], [4.182, 10.147, 15.349], [9.984, 9.557, 6.129], [6.442, 10.399, 10.519], [9.77, 0.587, 6.622], [8.877, 3.581, 22.711], [1.884, 8.832, 22.718], [7.127, 10.246, 23.196], [3.627, 1.186, 24.725], [0.712, 3.23, 16.578], [4.024, 1.708, 15.576], [7.278, 1.402, 15.817], [5.379, 2.333, 24.299], [2.234, 9.94, 18.828], [0.466, 6.171, 16.992], [3.632, 8.877, 24.676], [5.648, 4.11, 17.011], [7.125, 7.978, 19.733], [1.88, 6.11, 22.908], [7.13, 6.436, 24.72], [0.306, 4.904, 20.882], [7.129, 4.995, 23.195], [1.88, 3.582, 22.714], [9.211, 4.74, 18.493], [5.382, 3.579, 22.712], [3.628, 10.245, 23.2], [9.556, 7.23, 19.955], [8.879, 8.83, 22.714], [7.954, 6.14, 19.224], [0.13, 6.436, 24.723], [5.377, 0.858, 22.911], [7.129, 1.187, 24.721], [9.394, 5.049, 14.983], [0.559, 5.981, 19.01], [5.745, 7.996, 16.534], [8.878, 2.333, 24.296], [3.63, 3.628, 24.67], [3.716, 9.943, 21.031], [1.881, 7.581, 24.3], [1.879, 0.86, 22.91], [0.128, 1.188, 24.723], [3.631, 6.434, 24.721], [1.78, 1.982, 19.717], [8.785, 9.896, 18.688], [4.531, 7.198, 19.946], [0.129, 10.247, 23.199], [3.629, 4.995, 23.194], [8.821, 9.077, 20.508], [7.349, 3.651, 15.911], [1.852, 3.746, 20.581], [7.163, 9.006, 17.765], [6.976, 5.307, 20.832], [0.126, 9.94, 20.981], [3.974, 3.733, 16.086], [5.38, 7.582, 24.296], [1.879, 2.333, 24.298], [0.128, 8.878, 24.674], [5.47, 8.833, 20.621], [5.373, 9.693, 18.716], [6.181, 5.651, 18.248], [8.879, 0.857, 22.908], [1.874, 9.086, 20.573], [5.377, 8.83, 22.712], [5.139, 5.261, 20.084], [4.932, 3.62, 18.905], [5.38, 6.107, 22.906], [1.813, 7.454, 19.522], [7.126, 8.879, 24.671], [5.691, 5.601, 15.364], [7.129, 3.63, 24.672], [2.989, 1.309, 17.174], [0.126, 3.629, 24.67], [0.129, 4.997, 23.196], [8.88, 7.582, 24.299], [8.88, 6.109, 22.908], [7.096, 10.056, 21.101], [9.403, 3.933, 16.663], [2.504, 2.292, 14.342], [5.815, 1.758, 14.437], [1.902, 4.897, 15.349], [7.44, 4.899, 14.028], [3.441, 8.245, 17.602], [4.967, 10.091, 12.73], [6.473, 8.152, 11.762], [9.539, 7.66, 15.522], [4.134, 1.373, 19.226], [8.975, 1.926, 16.76], [5.754, 1.852, 17.038], [3.565, 4.669, 21.125], [0.664, 0.972, 17.685], [7.653, 9.981, 16.082], [2.063, 4.733, 18.852], [8.202, 7.31, 17.465], [1.225, 9.02, 15.901], [6.165, 1.381, 12.33], [0.888, 7.036, 14.128], [0.291, 1.236, 13.273]]}, "structure_after_r2SCAN": {"cell_angstrom": [10.5, 10.5, 30.0], "elements": "O O O O O O Si O Si Si Si O O O O O Si Si Si O O O O O O Si Si Si O O O Si O O O O Si O O O O Si O O O O Si Si O O Si Si O O Si O O O O O Si Si Si Si O O O Si O O O Si O O Hf O O Hf Hf Hf O O O Hf O O O O Hf O O O Hf O O Hf O O O O Hf O Hf O O Hf O O O O O O Hf Hf Hf O Hf Hf O O O Hf Hf O Hf O O O Hf O Hf O O O O O O O O Hf Hf O O Hf O O Ac Eu Ac O Ac Ac Ac O O O Ac O O O O Eu O O", "tags": "01000110010010111010110110011101111010000110111101110000110000011010101022221112112112212212212122211122122221112211111112221112121121212122221111111111111111111111", "positions_angstrom": [[2.609, 7.785, 8.312], [0.849, 3.646, 12.75], [5.663, 5.964, 8.529], [4.306, 8.141, 6.364], [8.296, 1.01, 6.201], [8.853, 7.875, 11.949], [9.467, 1.05, 12.326], [8.242, 5.737, 7.524], [5.286, 4.387, 8.463], [10.045, 3.865, 11.74], [10.488, 8.053, 6.478], [6.395, 3.799, 7.454], [5.434, 5.938, 11.807], [2.153, 3.563, 5.744], [5.589, 3.876, 9.933], [1.182, 9.536, 9.676], [5.684, 7.333, 15.229], [8.825, 5.439, 6.038], [1.192, 7.992, 9.212], [3.838, 4.085, 7.801], [4.331, 1.416, 9.893], [2.585, 3.577, 9.936], [0.274, 1.742, 6.034], [9.044, 2.656, 12.181], [2.534, 9.126, 13.654], [6.728, 1.001, 6.531], [0.624, 3.317, 6.278], [1.528, 2.123, 13.057], [8.004, 6.841, 9.777], [9.932, 0.574, 10.844], [6.477, 1.127, 8.159], [5.518, 0.412, 9.287], [4.891, 8.106, 14.008], [8.172, 0.322, 12.901], [6.708, 3.731, 12.319], [6.797, 8.0, 7.548], [1.168, 3.155, 9.246], [1.538, 8.068, 5.96], [9.853, 0.628, 8.228], [2.889, 5.972, 6.289], [6.051, 10.086, 6.107], [4.077, 9.547, 13.937], [1.403, 1.554, 9.209], [4.785, 4.361, 5.384], [2.863, 7.259, 15.61], [4.286, 3.269, 11.89], [3.395, 2.426, 10.786], [0.315, 0.394, 9.518], [9.567, 6.902, 5.74], [9.373, 5.331, 11.669], [1.789, 8.208, 14.796], [9.369, 6.81, 10.893], [9.976, 4.324, 5.708], [4.895, 9.647, 8.429], [7.15, 6.618, 8.341], [6.222, 2.207, 5.547], [7.126, 7.206, 14.396], [0.448, 7.036, 10.351], [7.487, 4.775, 5.275], [0.604, 3.731, 7.833], [3.409, 4.463, 6.267], [5.507, 8.925, 7.11], [6.265, 3.812, 5.833], [5.491, 4.384, 11.496], [2.344, 1.629, 11.738], [0.049, 7.833, 8.13], [-0.017, 3.571, 10.229], [2.859, 7.511, 6.729], [4.141, 10.361, 15.317], [9.984, 9.557, 6.129], [6.399, 10.444, 10.532], [9.77, 0.587, 6.622], [8.658, 3.752, 22.79], [1.665, 9.003, 22.796], [6.908, 10.417, 23.275], [3.408, 1.357, 24.804], [0.549, 3.378, 16.564], [3.906, 1.856, 15.696], [7.104, 1.668, 16.194], [5.16, 2.504, 24.378], [2.054, 10.165, 18.98], [0.092, 6.096, 17.026], [3.414, 9.048, 24.755], [5.362, 4.346, 17.207], [6.896, 8.161, 19.82], [1.661, 6.281, 22.987], [6.911, 6.608, 24.799], [0.092, 5.125, 20.986], [6.91, 5.167, 23.274], [1.661, 3.753, 22.792], [8.981, 4.924, 18.678], [5.163, 3.75, 22.791], [3.41, 10.416, 23.278], [9.297, 7.392, 20.048], [8.66, 9.001, 22.793], [7.704, 6.324, 19.31], [-0.088, 6.607, 24.801], [5.159, 1.03, 22.989], [6.91, 1.358, 24.8], [9.164, 5.097, 14.974], [0.285, 6.147, 19.104], [5.552, 8.199, 16.57], [8.659, 2.504, 24.375], [3.412, 3.799, 24.749], [3.505, 10.123, 21.141], [1.662, 7.752, 24.379], [1.661, 1.031, 22.988], [-0.09, 1.359, 24.802], [3.412, 6.606, 24.8], [1.582, 2.22, 19.799], [8.559, 10.051, 18.792], [4.25, 7.424, 20.106], [-0.09, 10.418, 23.278], [3.411, 5.167, 23.273], [8.604, 9.239, 20.596], [7.152, 3.943, 16.332], [1.631, 3.968, 20.667], [6.958, 9.143, 17.846], [6.743, 5.511, 20.934], [-0.078, 10.072, 21.071], [3.77, 3.856, 16.151], [5.161, 7.753, 24.375], [1.66, 2.504, 24.377], [-0.09, 9.049, 24.753], [5.256, 9.033, 20.705], [5.185, 9.859, 18.797], [5.873, 5.92, 18.396], [8.66, 1.028, 22.987], [1.669, 9.237, 20.654], [5.159, 9.001, 22.79], [4.898, 5.499, 20.225], [4.663, 3.854, 19.055], [5.161, 6.279, 22.985], [1.49, 7.695, 19.479], [6.908, 9.05, 24.75], [5.386, 5.763, 15.499], [6.91, 3.801, 24.751], [2.81, 1.355, 17.173], [-0.093, 3.8, 24.748], [-0.09, 5.168, 23.274], [8.661, 7.753, 24.378], [8.661, 6.28, 22.987], [6.888, 10.22, 21.201], [9.307, 4.235, 16.799], [2.478, 2.326, 14.313], [5.977, 2.079, 14.574], [1.727, 4.976, 15.264], [7.117, 4.87, 14.232], [3.226, 8.492, 17.658], [4.862, 10.269, 12.736], [6.51, 8.257, 11.926], [9.345, 7.729, 15.503], [3.91, 1.533, 19.323], [8.822, 2.212, 17.0], [5.47, 2.066, 17.223], [3.325, 4.882, 21.232], [0.44, 1.158, 17.818], [7.441, 10.241, 16.251], [1.818, 4.96, 18.962], [7.996, 7.459, 17.529], [1.038, 9.11, 15.946], [6.302, 1.459, 12.433], [0.764, 7.144, 14.147], [0.29, 1.089, 13.29]]}, "run_times": ["melt and quench of 2 cells with the learned potential PET-MAD, 64 runs (164 atoms): 3,180 to 7,196 s each on 4 vCPUs (AMD EPYC).", "r²SCAN relaxation in VASP, 128 runs (164 atoms): 1,221 to 12,076 s each on 16 vCPUs (AMD EPYC, Intel Xeon).", "HSE06 single point in VASP, 4 runs (164 atoms): 1,514 to 2,201 s each on 16 vCPUs (AMD EPYC)."]}